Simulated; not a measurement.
{"formula": "Ti2NbAs2", "space_group": "P4/mbm", "property": "Bader charges", "method": {"name": "r²SCAN, with Bader's analysis of the density", "program": "our DFT code", "known_error": "In our tests on over 100 crystals, our DFT code's and VASP's mean charges of an element differed by 0.01 e in the median, and by about 0.3 e at most, in perchlorates, where our DFT code's match a calculation with all the electrons."}, "notes": ["A Bader charge is not an oxidation state: in a salt it's usually smaller, and in an alloy it also counts how the atoms share the space.", "Our own script averages the atoms' charges, and gives any maximum of the density on a bond between two like atoms of a non-metal or metalloid to those atoms.", "Electrons between the atoms, as in an electride, count as an atom's unless the density has a maximum there."], "structure": {"cell": {"a": 6.87, "c": 3.446}, "sites": [["Ti", "4g", 0.1515, 0.6515, 0], ["Nb", "2b", 0, 0, 0.5], ["As", "4h", 0.3536, 0.8536, 0.5]], "relaxed_in": "r²SCAN", "starting_structure": "a calculated one from the Alexandria database"}, "values": {"mean_charges_e": {"Ti": 1.25, "Nb": 0.47, "As": -1.49}, "mean_basin_volumes_Å3": {"Ti": 10.8, "Nb": 18.4, "As": 20.6}}, "ground_state": {"method": "r²SCAN", "program": "our DFT code", "energy_above_hull_meV_per_atom": 83, "magnetic_order": "none"}, "run_times": {"this_property": ["Our DFT code, r²SCAN single point with Bader charges (10 atoms, 500 k-points): 36 s on 4 vCPUs (Intel Xeon)."]}}